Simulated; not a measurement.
{"formula": "Eu5Zr3S12", "space_group": "P-62m", "property": "magnetic moments under pressure", "method": {"name": "r²SCAN, from cells of slightly less and more volume with the shape and atoms relaxed, at 0 K", "program": "dft", "known_error": "In our tests of r²SCAN on three strongly magnetic metals, the net moment's fall with pressure was within 12% of the measured one in two of them, but three times too small in YFe₂, and in 29 crystals whose d ln m/d ln V was 1 or more, another meta-GGA found no magnetic order in half, and typically differed by a factor of two in the rest."}, "notes": ["The remaining notes are on the crystal's structure and ground state.", "r²SCAN can make the volume of a compound of divalent Eu 5% too small.", "r²SCAN can choose the wrong magnetic order in a metal."], "caution": "The crystal's structure or ground state is in some doubt; see the notes after the results.", "values": {"log_moment_slope_with_log_volume": 0.03, "hydrostatic_bulk_modulus_GPa": 65.7}, "structure": {"cell": {"a": 11.714, "c": 3.915}, "sites": [["Eu", "2c", "1/3", "2/3", 0], ["Eu", "3f", 0.2866, 0, 0], ["Zr", "3g", 0.6745, 0, 0.5], ["S", "3f", 0.5327, 0, 0], ["S", "3f", 0.8221, 0, 0], ["S", "6k", 0.196, 0.4477, 0.5]], "relaxed_in": "r²SCAN", "starting_structure": "a calculated one from the Materials Project"}, "ground_state": {"method": "r²SCAN", "program": "dft", "energy_above_hull_meV_per_atom": 0, "magnetic_order": "ferromagnetic", "kind_of_order_is_decided_in_this_method": false}, "notes_on_the_results": {"notes": ["With 2% less and more volume (steps of 0.02 in ln V), and the shape and atoms relaxed, in the same magnetic order, the pressure changes by +1.37 and −1.26 GPa, which is a bulk modulus of 65.7 GPa. Each 1% of volume changes a by 0.35% and c by 0.30%.", "The integral of the spin density's size, which is 1.70 μB per atom, changes by −0.06% when squeezed and by +0.07% when stretched, so d ln m/d ln V is 0.03. The net moment doesn't change.", "The remaining notes are on the crystal's structure and ground state.", "The magnetic order is undecided, since the lowest states are too close to rank with confidence.", "A non-collinear magnetic order, of which none was calculated, is likely to be lower.", "r²SCAN puts europium's filled 4f states too high, which often closes a gap, and then makes its magnetic order unreliable. In that functional the crystal's electrons nearly fill whole bands, so the real one may well be a semiconductor."]}, "run_times": {"this_property": ["r²SCAN relaxation in a fixed cell, 5 runs (20 atoms, 325 k-points, spin-polarised): from 77 s (3 steps) to 2.2 min (4 steps) on 16 vCPUs (AMD EPYC), summing to 8.4 min."]}}